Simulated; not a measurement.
{"material": "amorphous Si₅₀La₃₉Zr₁₁ oxide", "nominal_atomic_percent": {"La": 13.9, "O": 64.35, "Si": 17.83, "Zr": 3.92}, "how_its_cells_were_made": "The learned potential PET-MAD-S 1.6 cooled 6 melts of about 101 atoms (starting temperature 3600 to 4200 K) at 80 to 93 K/ps, with its pressure corrected to DFT's, to 45% of their starting temperature, and then to 300 K in a few ps. VASP, in r²SCAN+rVV10 without spin, then relaxed each glass's atoms and volume at 0 K. Springs kept the hot anions from pairing. So fast a quench leaves more disorder than a real glass has, and the composition may really crystallise or unmix.", "cell": "Number 3 of 6. One cell's values scatter about the glass's.", "atoms_in_the_cell": {"La": 14, "O": 65, "Si": 18, "Zr": 4}, "structure": {"method": "A learned potential's quench, last relaxed in r²SCAN+rVV10 by our DFT code.", "cubic_cell_side_angstrom": 11.14, "positions_angstrom": {"La": [[4.88, 1.03, 5.53], [4.52, 7.17, 9.9], [7.72, 6.31, 6.93], [8.33, 0.63, 10.38], [10.95, 4.56, 10.02], [7.92, 0.38, 3.09], [4.06, 8.05, 6.07], [5.52, 8.16, 2.68], [1.42, 0.32, 10.94], [0.63, 8.21, 8.96], [7.68, 5.56, 0.79], [4.71, 2.91, 9.43], [3.25, 1.94, 2.17], [1.78, 8.03, 1.48]], "O": [[5.19, 3.4, 0.89], [2.34, 2.35, 9.88], [4.16, 6.6, 4.06], [4.14, 3.85, 5.05], [0.67, 3.86, 3.2], [5.26, 5.66, 6.91], [7.92, 9.64, 6.43], [9.81, 10.86, 5.05], [8.9, 9.1, 10.74], [7.55, 7.01, 2.55], [2.67, 1.61, 7.45], [5.63, 10.0, 4.82], [7.16, 3.92, 2.57], [3.21, 0.53, 3.92], [7.88, 9.19, 3.86], [9.22, 3.02, 5.65], [7.08, 2.26, 9.19], [0.3, 2.96, 8.34], [10.22, 8.35, 2.04], [10.66, 0.51, 9.53], [10.32, 9.93, 7.48], [8.86, 5.9, 4.95], [6.44, 4.66, 9.88], [9.51, 2.5, 2.89], [3.69, 4.85, 10.59], [1.17, 10.25, 4.72], [1.83, 10.47, 2.06], [8.99, 1.02, 7.78], [3.2, 8.93, 3.63], [9.92, 8.22, 5.4], [9.8, 5.46, 2.64], [0.67, 5.34, 0.87], [4.15, 0.56, 0.54], [2.66, 4.18, 7.99], [9.55, 10.89, 1.27], [8.99, 7.71, 8.4], [0.64, 5.92, 8.25], [4.0, 0.07, 8.98], [9.52, 6.54, 10.64], [1.2, 6.34, 3.2], [2.24, 7.62, 10.51], [7.27, 1.72, 1.07], [1.63, 10.4, 8.63], [6.42, 7.7, 5.45], [5.13, 6.17, 1.17], [7.02, 7.32, 10.27], [0.28, 9.33, 0.01], [2.93, 7.0, 7.95], [0.72, 1.97, 1.44], [6.15, 0.27, 7.57], [3.28, 4.45, 2.18], [0.33, 0.86, 6.67], [4.4, 8.98, 0.53], [7.19, 1.34, 5.14], [3.37, 10.38, 6.54], [6.1, 10.56, 10.19], [6.85, 4.23, 5.4], [6.26, 10.31, 1.7], [0.5, 1.49, 4.06], [5.53, 2.96, 7.08], [8.83, 3.68, 10.57], [8.28, 4.19, 7.97], [2.07, 5.76, 5.91], [5.49, 1.86, 3.01], [5.19, 8.9, 8.24]], "Si": [[8.56, 7.67, 9.94], [1.86, 2.75, 8.36], [9.99, 9.4, 0.82], [4.27, 4.82, 0.94], [9.51, 9.59, 6.1], [0.2, 0.34, 5.13], [7.69, 3.76, 9.41], [2.82, 11.12, 7.84], [11.11, 2.39, 2.81], [5.18, 10.43, 0.48], [5.36, 4.27, 6.08], [6.95, 9.2, 5.21], [0.27, 5.26, 2.41], [6.32, 2.7, 1.91], [2.38, 10.32, 3.6], [10.48, 0.42, 7.92], [2.07, 5.67, 7.52], [5.44, 10.45, 8.62]], "Zr": [[9.18, 7.42, 3.61], [2.87, 5.25, 4.14], [7.75, 2.29, 6.8], [8.57, 4.07, 4.17]]}}, "density": {"method": "The volume that VASP's r²SCAN+rVV10 gave after the learned potential's quench.", "known_error": "It was 4% from the measured density (root mean square) in 45 oxide glasses and dense films.", "g_per_cm3": 4.63}, "thermal_conductivity": {"method": "Calculated by the harmonic theory of Allen and Feldman, in r²SCAN+rVV10 without spin, by our plane-wave PAW DFT code. That relaxed the cell's atoms again at its volume, to 0.003 eV/Å, and found its force constants by perturbation theory, at 500 eV and Γ. They were interpolated to 4×4×4 wavevectors, with the long-ranged forces of the Born charges. A mode's diffusivity sums its couplings to the others by the heat flux, and we gave that sum's delta function a Gaussian's standard deviation of 1.2 meV, which is four spacings of the lower half of the modes. The modes have Bose–Einstein statistics, and the structure is frozen at every temperature. Anharmonicity, the long free paths of sound waves, any electrons' heat and a film's interfaces are left out.", "known_error": "It usually reads low, and it failed its check on films. For about 55 bulk oxide glasses at room temperature, it gave a median 0.8 of the measured value, and 0.65 to 1.1 for eight in ten. About a quarter of those were measured as diffusivities, which we multiplied by our own heat capacities. For 19 oxide and nitride films the median was 0.8 too, but that range was 0.5 to 1.6, and it predicted the changes between one laboratory's films no better than assuming none. In–Zn and In–Ga–Zn oxides read 0.45 to 0.75, and no oxide of Hf or Zr could be checked. Other temperatures are nearly unchecked, and the cold values can be much lower still, as Si₃N₄'s was at 100 K.", "at_300_k_w_per_m_k": 0.664, "along_x_y_and_z_at_300_k_w_per_m_k": [0.615, 0.688, 0.688], "by_temperature_w_per_m_k": {"100 K": 0.372, "150 K": 0.488, "200 K": 0.567, "250 K": 0.622, "300 K": 0.664, "400 K": 0.719, "500 K": 0.753, "600 K": 0.775}}, "dielectric_response": {"method": "Perturbation theory in r²SCAN+rVV10 by our DFT code, on a shifted 2×2×2 mesh, with the ions' part from the harmonic modes at Γ. One soft mode can dominate that part in a cell.", "known_error": "These weren't themselves checked against measurements. In 356 oxide cells both constants were a median 2% above those of a method in VASP, whose static constant erred by about 25% against measured oxides. That one was 1.6 to 1.8 times too high for five of nine films with much La or Zr, and only 0.4 to 0.6 of the four highest measured constants, those of Nb₂O₅, SrTa₂O₆, LaLuO₃ and a bismuth borate.", "electronic_dielectric_constant": 3.37, "static_dielectric_constant": 14.1, "mean_born_charges_e": {"La": 4.08, "O": -2.07, "Si": 3.24, "Zr": 4.75}}, "run_times": ["r²SCAN+rVV10 relaxation, perturbation theory with a field and Allen–Feldman sums in our DFT code (101 atoms): 548 s on 16 vCPUs (AMD EPYC)."]}